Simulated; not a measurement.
{"formula": "NdMg2Ni9", "space_group": "R-3m", "property": "Bader charges", "method": {"name": "r²SCAN, with Bader's analysis of the density", "program": "our DFT code", "known_error": "In our tests on ten compounds of lanthanides with 4f in the core, our DFT code's charge on the lanthanide was 0.03 to 0.08 e higher than VASP's, and no other element's differed by more."}, "notes": ["Sites are numbered by element in the order of the structure's list, and are given only where an element's atoms differ by 0.05 e or more.", "A Bader charge is not an oxidation state: in a salt it's usually smaller, and in an alloy it also counts how the atoms share the space.", "Our own script averages the atoms' charges, and gives any maximum of the density on a bond between two like atoms of a non-metal or metalloid to those atoms.", "Electrons between the atoms, as in an electride, count as an atom's unless the density has a maximum there.", "The remaining notes are on the crystal's structure and ground state.", "Nd is calculated as trivalent, with its 4f electrons held in the core, so their moment and levels are left out. Its PAW file is pslibrary's, regenerated with an added f projector that was set by agreement with VASP."], "caution": "The crystal's structure or ground state is in some doubt; see the notes after the results.", "structure": {"cell": {"a": 4.85, "c": 23.435}, "sites": [["Nd", "3a", 0, 0, 0], ["Mg", "6c", 0, 0, 0.1446], ["Ni", "3b", 0, 0, 0.5], ["Ni", "6c", 0, 0, 0.3337], ["Ni", "18h", 0.1653, 0.8347, 0.2485]], "relaxed_in": "r²SCAN", "starting_structure": "a calculated one from the Materials Project"}, "values": {"mean_charges_e": {"Nd": 1.49, "Mg": 1.59, "Ni": -0.52}, "charges_of_unlike_sites_e": {"Ni1": -0.73, "Ni2": -0.28, "Ni3": -0.56}, "mean_basin_volumes_Å3": {"Nd": 17.1, "Mg": 5.8, "Ni": 14.5}}, "ground_state": {"method": "r²SCAN", "program": "our DFT code", "energy_above_hull_meV_per_atom": 2, "magnetic_order_without_4f_moments": "ferromagnetic"}, "notes_on_the_results": {"notes": ["The remaining notes are on the crystal's structure and ground state.", "DFT often gives a metal weak moments, outside its 4f shells, that the real one lacks, so this one's may not be real."]}, "run_times": {"this_property": ["Our DFT code, r²SCAN single point with Bader charges (12 atoms, 784 k-points, spin-polarised): 46 s on 16 vCPUs (AMD EPYC)."]}}